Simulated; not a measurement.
{"formula": "Ir2S3", "space_group": "Pbcn", "property": "surface energy and band edges", "of": {"face": "(0 0 1)", "terminations": ["S, with S at 0.87 Å and Ir at 1.36 Å beneath it as cut", "S, with Ir at 0.49 Å beneath it as cut"]}, "method": {"name": "r²SCAN on a slab", "program": "dft"}, "notes": ["The cut breaks 15.6 Ir–S (2.31 to 2.42 Å) bonds per nm², for the two new faces together.", "The slab's two sides differ, so its energy and stress are their means, and any pair of numbers is in the order of the terminations.", "The slab is bare and stoichiometric. A learned potential (PET-OMat) chose its cut.", "The values leave out spin–orbit coupling."], "caution": "Some of these results are doubtful; see the notes after them.", "values": {"mean_surface_energy_J_per_m2": null, "ionisation_energy_eV": null, "electron_affinity_eV": null}, "structure": {"cell": {"a": 8.502, "b": 6.027, "c": 6.167}, "sites": [["Ir", "8d", 0.1078, 0.2493, 0.0297], ["S", "4c", 0, 0.5452, 0.25], ["S", "8d", 0.1502, 0.1093, 0.391]], "relaxed_in": "r²SCAN", "starting_structure": "a calculated one from the Materials Project", "slab": {"atoms": 60, "thickness_A": 18.5, "surface_cell": {"a": 6.03, "b": 8.5, "gamma": 90.0}}}, "ground_state": {"method": "r²SCAN", "program": "dft", "energy_above_hull_meV_per_atom": 0, "magnetic_order": "none"}, "notes_on_the_results": {"notes": ["As cut, the slab has an electric field inside, from a polar cut or from charge that passes between its sides, and it wasn't relaxed. Another termination of this face needn't have one. Such a field tilts a slab's levels, and makes its energy depend on its thickness. So its figures are unreliable, and none is given as a value.", "The remaining notes are on the crystal's structure and ground state.", "At its size, the gap in r²SCAN is typically 20 to 40% too narrow, by our tests, and can be under half the real one."], "on_the_method": {"known_error": "None applies, since it gives no value."}}, "run_times": {"this_property": ["The learned potential PET-OMat, first guess at the structure, which DFT may not use (20 atoms): 10 s on 4 vCPUs (AMD EPYC).", "The learned potential PET-OMat, screening and relaxations of candidate slabs, 3 runs (at most 128 atoms): from 50 s (1 face) to 3.1 min (12 faces) on 16 vCPUs, summing to 5.9 min.", "r²SCAN relaxation in a fixed cell, 6 runs (cell with vacuum): from 14 s (40 atoms, 9 k-points, 5 steps) to 48 s (60 atoms, 16 k-points, 5 steps) on 16 vCPUs (AMD EPYC), summing to 3.2 min.", "r²SCAN single point, 9 runs: from 17 s (40 atoms, 20 k-points, cell with vacuum) to 1.7 min (60 atoms, 63 k-points, cell with vacuum) on 16 vCPUs (AMD EPYC), summing to 5.5 min.", "r²SCAN single point, 7 runs: from 12 s (20 atoms, 100 k-points) to 33 s (40 atoms, 6 k-points, cell with vacuum) on 4 vCPUs (AMD EPYC), summing to 2.6 min.", "r²SCAN single point with band energies, 3 runs (60 atoms, cell with vacuum): from 51 s to 84 s (both of those: 20 k-points, bands at 20 k-points) on 16 vCPUs (AMD EPYC), summing to 3.3 min.", "r²SCAN single point with band energies, 2 runs (20 atoms, bands at 1 k-point): 10 s (24 k-points) and 15 s (64 k-points) on 4 vCPUs (AMD EPYC).", "HSE06 single point with band energies (20 atoms, 64 k-points, bands at 3 k-points): 51 s on 16 vCPUs (AMD EPYC).", "HSE06 single point, 3 runs (40 atoms, cell with vacuum): from 72 s to 76 s (both of those: 6 k-points) on 16 vCPUs (AMD EPYC), summing to 3.7 min.", "Together these used 6.2 vCPU-hours.", "These runs were for 4 cuts of its faces together."]}}